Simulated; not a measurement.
{"formula": "HfMn6Al6", "space_group": "Imm2", "property": "Bader charges", "method": {"name": "r²SCAN, with Bader's analysis of the density", "program": "our DFT code", "known_error": "In our tests on over 100 crystals, our DFT code's and VASP's mean charges of an element differed by 0.01 e in the median, and by about 0.3 e at most, in perchlorates, where our DFT code's match a calculation with all the electrons."}, "notes": ["Sites are numbered by element in the order of the structure's list, and are given only where an element's atoms differ by 0.05 e or more.", "A Bader charge is not an oxidation state: in a salt it's usually smaller, and in an alloy it also counts how the atoms share the space.", "Our own script averages the atoms' charges, and gives any maximum of the density on a bond between two like atoms of a non-metal or metalloid to those atoms.", "Electrons between the atoms, as in an electride, count as an atom's unless the density has a maximum there.", "The values leave out spin–orbit coupling.", "The remaining notes are on the crystal's structure and ground state.", "r²SCAN can give a metal moments that are too large, or that the real one lacks, and can choose the wrong order."], "structure": {"cell": {"a": 8.613, "b": 8.839, "c": 5.048}, "sites": [["Hf", "2a", 0, 0, 0], ["Mn", "4c", 0.2363, 0, 0.4982], ["Mn", "8e", 0.2487, 0.254, 0.7652], ["Al", "4c", 0.3409, 0, 0.9826], ["Al", "4d", 0, 0.1824, 0.5144], ["Al", "4d", 0, 0.3479, 0.0287]], "relaxed_in": "r²SCAN", "starting_structure": "a calculated one from the Alexandria database"}, "values": {"mean_charges_e": {"Hf": 1.41, "Mn": -0.71, "Al": 0.47}, "charges_of_unlike_sites_e": {"Mn1": -0.61, "Mn2": -0.76, "Al1": 0.5, "Al2": 0.41, "Al3": 0.51}, "mean_basin_volumes_Å3": {"Hf": 16.0, "Mn": 16.2, "Al": 13.2}}, "ground_state": {"method": "r²SCAN", "program": "our DFT code", "energy_above_hull_meV_per_atom": 66, "magnetic_order": "antiferromagnetic"}, "notes_on_the_results": {"notes": ["The remaining notes are on the crystal's structure and ground state.", "The crystal's relaxation began in space group Immm with 13 atoms in the primitive cell, and didn't keep that symmetry."]}, "run_times": {"this_property": ["Our DFT code, r²SCAN single point with Bader charges (26 atoms, 224 k-points, spin-polarised): 3.9 min on 16 vCPUs (Intel Xeon)."]}}